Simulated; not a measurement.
{"formula": "ZrCo4Sn", "space_group": "F-43m", "property": "plasma frequency and Fermi velocity", "method": {"name": "r²SCAN", "program": "The DFT code and BoltzTraP2 26.3.1", "known_error": "In our tests on 28 metals, its plasma frequencies missed the measured ones by 13% in the median and were mostly too high, most of all in the magnets Fe and FeSn, at 1.7 and 2.6 times the measured."}, "notes": ["BoltzTraP2 interpolated the bands from 104 irreducible k-points. The sums over the Fermi surface are at 300 K, without spin–orbit coupling. The plasma frequency is Drude's, unscreened. All electrons are taken to have one mean free path λ, which isn't calculated. Correlations that make electrons heavier are left out.", "These are the figures of the magnetic order that is given, and can change much with that order.", "The remaining notes are on the crystal's structure and ground state.", "r²SCAN puts the magnetic metals Cr, Fe and Co too low in energy beside many of their compounds, so one that has been made can seem unstable, most of all where that element is among its competing phases.", "r²SCAN can give a metal moments that are too large, or that the real one lacks, and can choose the wrong order."], "structure": {"cell": {"a": 6.939}, "sites": [["Zr", "4a", 0, 0, 0], ["Co", "16e", 0.6265, 0.6265, 0.6265], ["Sn", "4c", 0.25, 0.25, 0.25]], "relaxed_in": "r²SCAN", "starting_structure": "a calculated one from the Alexandria database"}, "values": {"plasma_frequency_eV": 2.02, "rms_fermi_velocity_1e5_m_per_s": 1.4, "resistivity_times_mean_free_path_1e-16_ohm_m2": 18.5, "spin_polarisation_of_current_percent": -64}, "ground_state": {"method": "r²SCAN", "program": "dft", "energy_above_hull_meV_per_atom": 103, "magnetic_order": "ferromagnetic"}, "notes_on_the_results": {"notes": ["The mean plasma frequency is 0.86 eV for the majority spin and 1.83 eV for the minority spin, which add in squares. In these sums the two spins have 0.01 and 1.09 states per eV and atom, with root-mean-square velocities of 5.17 and 1.28 × 10⁵ m/s. With one relaxation time, the current's spin polarisation is 64%, in favour of the minority spin."]}, "run_times": {"this_property": ["r²SCAN single point with band energies, 2 runs (6 atoms, 1,024 k-points, spin-polarised): 19 s (bands at 45 k-points) and 26 s (bands at 104 k-points) on 4 vCPUs (AMD EPYC).", "r²SCAN single point with band energies (6 atoms, 1,024 k-points, bands at 320 k-points, spin-polarised): 29 s on 16 vCPUs (AMD EPYC).", "BoltzTraP2, band interpolation and Boltzmann transport, 2 runs (6 atoms, 10 bands): 5 s (45 irreducible k-points) and 5 s (104 irreducible k-points) on 4 vCPUs (AMD EPYC).", "Together these used 11 vCPU-minutes."]}}